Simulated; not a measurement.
{"formula": "HfIn2", "space_group": "Cmmm", "property": "plasma frequency and Fermi velocity", "method": {"name": "r²SCAN", "program": "The DFT code and BoltzTraP2 26.3.1", "known_error": "In our tests on 28 metals, its plasma frequencies missed the measured ones by 13% in the median and were mostly too high, most of all in the magnets Fe and FeSn, at 1.7 and 2.6 times the measured."}, "notes": ["BoltzTraP2 interpolated the bands from 1782 irreducible k-points. The sums over the Fermi surface are at 300 K, without spin–orbit coupling. The plasma frequency is Drude's, unscreened. All electrons are taken to have one mean free path λ, which isn't calculated. Correlations that make electrons heavier are left out."], "values": {"plasma_frequency_eV": 3.88, "rms_fermi_velocity_1e5_m_per_s": 6.32, "resistivity_times_mean_free_path_1e-16_ohm_m2": 21.7, "lowest_plasma_frequency_eV": 3.17, "highest_plasma_frequency_eV": 4.2, "resistivity_times_mean_free_path_along_best_axis_1e-16_ohm_m2": 17.9, "resistivity_times_mean_free_path_along_worst_axis_1e-16_ohm_m2": 32.1}, "structure": {"cell": {"a": 4.314, "b": 13.551, "c": 4.465}, "sites": [["Hf", "4i", 0, 0.3433, 0], ["In", "2a", 0, 0, 0], ["In", "2c", 0.5, 0, 0.5], ["In", "4j", 0, 0.1756, 0.5]], "relaxed_in": "r²SCAN", "starting_structure": "a calculated one from the Open Quantum Materials Database"}, "ground_state": {"method": "r²SCAN", "program": "dft", "energy_above_hull_meV_per_atom": 28, "magnetic_order": "none"}, "notes_on_the_results": {"notes": ["The plasma frequency is 4.20 eV along a, 4.19 along b and 3.17 along c, with a root mean square of 3.88. On their own k-mesh, these sums have 0.31 states per eV and atom at the Fermi level.", "The resistivity times λ is 17.9 × 10⁻¹⁶ Ω m² along a, 19.5 along b and 32.1 along c, with a harmonic mean of 21.7."]}, "run_times": {"this_property": ["r²SCAN single point with band energies (6 atoms, 324 k-points, bands at 116 k-points): 24 s on 4 vCPUs (Intel Xeon).", "r²SCAN single point with band energies, 6 runs (6 atoms, 324 k-points): from 5 s (bands at 264 k-points) to 50 s (bands at 1,782 k-points) on 16 vCPUs, summing to 91 s.", "BoltzTraP2, band interpolation and Boltzmann transport, 4 runs (6 atoms, 4 bands): from 6 s (264 irreducible k-points) to 17 s (1,782 irreducible k-points) on 4 vCPUs (Intel Xeon), summing to 37 s.", "Together these used 28 vCPU-minutes."]}}